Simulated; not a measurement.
{"formula": "V7Ge", "space_group": "Pm-3", "property": "orbital make-up of the electronic states", "method": {"name": "r²SCAN, with Löwdin's projections of the states", "program": "our DFT code", "known_error": "In our tests on 61 crystals, our DFT code and VASP agreed within 0.05 eV on a centre and 1 point on a share nine times in ten, but another choice of orbitals often changes a share by 10 to 60% of itself, and typically moves a centre by 0.1 eV, or by 0.3 for an early metal's d and 0.7 for a metal's p."}, "notes": ["Our DFT code projects the states on free atoms' orbitals, made orthogonal by Löwdin's method, and our own script averages over energy, so counts and shares are approximate.", "A shell's centre is the mean energy of the middle 80% of its filled states, over all its element's atoms, and its marks are the means around their 10% and 90% points. Its count includes its share of the bonds, so a formally empty shell has one too.", "Energies are from the Fermi level, and states are counted down to −17 eV. A shell may have gaps between its marks, so its centre is a mean and needn't be a level. Weight in a distant band can pull a mark far out, and the centre too.", "Densities of states are of both spins, and are converged to about 5%, except beside narrow peaks and in dips. Those at the Fermi level are averaged over about 0.1 eV, so beside a steep edge they take in its tail.", "The rest of the states lies in shells that aren't named, such as most elements' outer s, or in no orbital, as between the atoms. Most metals' empty p shells aren't projected on, so their neighbours' counts and shares take in part of that weight."], "values": {"filled_shells": {"V 3d": {"electrons_per_atom": 4.0, "centre_eV": -1.49, "lower_mark_eV": -3.2, "upper_mark_eV": -0.3}, "Ge 4s": {"electrons_per_atom": 1.4, "centre_eV": -9.66, "lower_mark_eV": -10.2, "upper_mark_eV": -6.2}, "Ge 4p": {"electrons_per_atom": 3.3, "centre_eV": -3.69, "lower_mark_eV": -5.3, "upper_mark_eV": -1.5}}, "states_at_the_fermi_level_per_eV_per_atom": 0.88, "mean_states_per_eV_per_atom_in_ranges_from_the_fermi_level": {"−1.5 to 0 eV": 1.37, "−0.3 to 0 eV": 1.11, "0 to 0.3 eV": 0.7, "0 to 1.5 eV": 0.81}, "shares_at_the_fermi_level_percent": {"V 3d": 89, "Ge 4p": 1, "the rest": 10}, "states_at_the_fermi_level_per_eV_per_atom_of_its_element": {"V 3d": 0.89, "Ge 4s": 0.009, "Ge 4p": 0.052}}, "structure": {"cell": {"a": 4.74}, "sites": [["V", "1a", 0, 0, 0], ["V", "6f", 0.2441, 0, 0.5], ["Ge", "1b", 0.5, 0.5, 0.5]], "relaxed_in": "r²SCAN", "starting_structure": "a calculated one, made by putting other elements into a structure from the Materials Project or the Crystallography Open Database and relaxing it with the learned potential PET-OMat"}, "ground_state": {"method": "r²SCAN", "program": "our DFT code", "energy_above_hull_meV_per_atom": 0, "magnetic_order": "none"}, "notes_on_the_results": {"notes": ["Within 1.5 eV of the Fermi level the density of states, per eV and atom and averaged over about 0.1 eV, is highest (1.69) at −0.35 eV. It stays above half of that from −2.28 to +0.03 eV. Within 1.5 eV of the Fermi level it is lowest (0.61) at +0.15 eV."]}, "run_times": {"this_property": ["Our DFT code, r²SCAN single point with density of states (8 atoms, 8×8×8 k-mesh, 14×14×14 k-mesh for the density of states): 20 s on 4 vCPUs (AMD EPYC)."]}}